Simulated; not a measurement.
{"formula": "FeSbF4", "space_group": "C2/m", "property": "Bader charges", "method": {"name": "r²SCAN+U (U = 2.5 eV on Fe), with Bader's analysis of the density", "program": "our DFT code", "known_error": "In our tests on over 100 crystals, our DFT code's and VASP's mean charges of an element differed by 0.01 e in the median, and by about 0.3 e at most, in perchlorates, where our DFT code's match a calculation with all the electrons."}, "notes": ["Sites are numbered by element in the order of the structure's list, and are given only where an element's atoms differ by 0.05 e or more.", "A Bader charge is not an oxidation state: in a salt it's usually smaller, and in an alloy it also counts how the atoms share the space.", "Our own script averages the atoms' charges, and gives any maximum of the density on a bond between two like atoms of a non-metal or metalloid to those atoms.", "The values leave out spin–orbit coupling.", "The remaining notes are on the crystal's structure and ground state.", "In our tests on five chlorides and bromides, the gap in r²SCAN with a U was up to 1.5 eV too narrow. We have tested no fluoride, whose gap may be several eV too narrow.", "r²SCAN+U can choose the wrong magnetic order, or give one to a crystal that really has none."], "caution": "The crystal's structure or ground state is in some doubt; see the notes after the results.", "values": {"mean_charges_e": {"Fe": 1.6, "Sb": 1.51, "F": -0.78}, "charges_of_unlike_sites_e": {"F1": -0.8, "F2": -0.75, "F3": -0.79, "F4": -0.77}, "mean_basin_volumes_Å3": {"Fe": 11.2, "Sb": 21.5, "F": 15.3}}, "structure": {"cell": {"a": 14.043, "b": 4.568, "c": 7.25, "beta": 118.93}, "sites": [["Fe", "4i", 0.1068, 0, 0.2314], ["Sb", "4i", 0.2135, 0, 0.84], ["F", "4i", 0.0529, 0, 0.8972], ["F", "4i", 0.1141, 0, 0.5207], ["F", "4i", 0.2573, 0, 0.3095], ["F", "4i", 0.353, 0, 0.8096]], "relaxed_in": "r²SCAN+U (U = 2.5 eV on Fe)", "starting_structure": "a calculated one from the Alexandria database"}, "ground_state": {"method": "r²SCAN+U", "program": "our DFT code", "energy_above_hull_meV_per_atom": 281, "magnetic_order": "antiferromagnetic"}, "notes_on_the_results": {"notes": ["The basins leave out 8% of the cell, where the density is under 0.001 electrons per bohr³.", "The remaining notes are on the crystal's structure and ground state.", "The crystal's relaxation moved far from the starting structure."]}, "run_times": {"this_property": ["Our DFT code, r²SCAN+U single point with Bader charges (12 atoms, 200 k-points, spin-polarised): 37 s on 16 vCPUs (AMD EPYC)."]}}